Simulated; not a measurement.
{"formula": "Cd3BeS4", "space_group": "P-43m", "property": "point defect", "of": {"defect": "Li on Be's site"}, "method": {"name": "DD-RSH-CAM supercell at one k-point, with the atoms held where r²SCAN left them after a search in PBEsol, and corrected for its size", "program": "VASP 6.6.1, with our DFT code for the band gap and the permittivities, and pydefect 0.10.1 for the correction", "known_error": "Four deep acceptors' levels were 0.4 to 1.2 eV deeper than measured."}, "notes": ["Charges from +1 to −1 were calculated, in a supercell of 48 atoms whose images lie 9.7 Å apart. There, at one mean-value k-point, away from Γ, VASP relaxed nine defect structures with PBEsol, and then, with r²SCAN, the best at each charge that the defect held. A relaxation stops, often at its first step in the second functional, once it is predicted to gain under 4 meV more in the first or 8 meV in the second, and that gain is counted. One that runs out of steps may have up to 50 meV left. The size correction (after Kumagai and Oba) uses a static permittivity of 9.0.", "This Li has no valence electron left to give once the defect's charge is −1, so at +1 the further holes are on the host's atoms. Only the nearest neighbours are listed, so longer bonds may be left out.", "The remaining notes are on the crystal's structure and ground state.", "The gap in r²SCAN is typically 20 to 30% too narrow, by our tests."], "values": {"host_band_gap_eV": 3.29, "stable_charges": [1, -1], "transition_levels": [{"charges": "+1/-1", "above_valence_band_eV": 0.73, "below_conduction_band_eV": 2.56}]}, "structure": {"cell": {"a": 5.616}, "sites": [["Cd", "3c", 0, 0.5, 0.5], ["Be", "1a", 0, 0, 0], ["S", "4e", 0.2216, 0.2216, 0.2216]], "relaxed_in": "r²SCAN", "starting_structure": "a calculated one from the Alexandria database"}, "ground_state": {"method": "r²SCAN", "program": "our DFT code", "energy_above_hull_meV_per_atom": 51, "magnetic_order": "none"}, "notes_on_the_results": {"notes": ["VASP then ran DD-RSH-CAM on three of the defect's structures and on the perfect cell, with the atoms held. Those are the states that were stable in r²SCAN or might become so, and the hybrid hasn't tested any other charge. The valence-band top is the perfect cell's highest level, moved by r²SCAN's step from its k-point to the true top, and the gap of 3.3 eV is DD-RSH-CAM's by our DFT code. DD-RSH-CAM's share of exact exchange falls from 100% at short range to 18% at long range, which is the inverse of the crystal's electronic permittivity, and is half way between at 0.4 Å.", "As the Fermi level rises through the gap, the defect's charge goes from +1 to −1. (+1/−1) lies 0.73 eV above the valence-band top and 2.56 eV below the conduction-band bottom. It takes more than one electron at once (negative U), and there the charge 0 lies 0.38 eV higher.", "Counting from the valence-band top, the study from r²SCAN's energies, in HSE06's gap of 2.8 eV, has (+1/−1) at 0.28 eV. That puts (+1/−1) 2.47 eV below HSE06's conduction-band bottom.", "At a charge of −1, it has 4 S at 2.39 to 2.42 Å, where Be had 4 S at 2.16 Å. At a charge of +1, it has 4 S at 2.29 to 2.40 Å, where Be had 4 S at 2.16 Å, and lies 0.6 Å off the site, and 2 S atoms have moved 0.7 to 0.8 Å off their sites, and two S have formed a bond of 2.11 Å."]}, "run_times": {"this_property": ["Our DFT code, r²SCAN DFPT permittivity and Born charges with their ground state (8 atoms, 5×5×5 k-mesh, further k-points of its own for the field's response): 25 s on 4 vCPUs (AMD EPYC).", "Our DFT code, RPA@r²SCAN dielectric matrix at one q-point with its ground state (8 atoms, 4 k-points, 739 empty bands, 150 eV screening cutoff): 8 s on 16 vCPUs (AMD EPYC).", "Our DFT code, DD-RSH-CAM single point (8 atoms, 54 k-points): 11 s on 16 vCPUs (AMD EPYC).", "Our DFT code, DD-RSH-CAM's screened stand-in single point with band energies (8 atoms, 54 k-points, bands at 2 k-points): 26 s on 16 vCPUs (Intel Xeon).", "Our DFT code, r²SCAN single point (8 atoms, 54 k-points): 6 s on 4 vCPUs (AMD EPYC).", "Our DFT code, HSE06 single point with band energies (8 atoms, 54 k-points, bands at 2 k-points): 23 s on 16 vCPUs (AMD EPYC).", "Our DFT code, r²SCAN single point with band energies (8 atoms, 5×5×5 k-mesh, bands at 4 k-points): 6 s on 4 vCPUs (AMD EPYC).", "Our DFT code, r²SCAN DFPT Γ-point phonons, permittivity and Born charges with their ground state (8 atoms, 5×5×5 k-mesh, further k-points of its own for the field's response): 24 s on 16 vCPUs (AMD EPYC).", "pydefect, finite-size charge corrections, 16 runs: 1 to 3 s each on 4 vCPUs (AMD EPYC), summing to 32 s.", "Its runs, timed or not, include those on the perfect crystal, and the semilocal search for the defect's structures."]}}